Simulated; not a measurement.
{"formula": "Y2OSe2", "space_group": "Pnma", "property": "refractive index and optical absorption", "method": {"name": "r²SCAN by independent particles, moved to HSE06's gap, without excitons, local fields, phonons or spin–orbit coupling", "program": "dft", "known_error": "In our tests on 54 crystals with direct gaps over 1.2 eV, it missed the refractive index measured below the gap by 3% on average, while Abbe numbers were about a quarter too high, and absorption near the edge was often only half the measured."}, "notes": ["The onsets share the error of HSE06's gap. In our tests on 150 semiconductors to which it gave 1 to 4 eV, HSE06 missed the measured gap by 0.3 eV on average, and was up to about 1 eV too narrow in ionic ones.", "The remaining notes are on the crystal's structure and ground state.", "The gap in r²SCAN is typically 20 to 30% too narrow, by our tests."], "caution": "Some of these results are doubtful; see the notes after them.", "structure": {"cell": {"a": 16.098, "b": 3.911, "c": 6.992}, "sites": [["Y", "4c", 0.0381, 0.25, 0.1963], ["Y", "4c", 0.1593, 0.25, 0.759], ["O", "4c", 0.0301, 0.25, 0.8729], ["Se", "4c", 0.318, 0.25, 0.5512], ["Se", "4c", 0.402, 0.25, 0.0108]], "relaxed_in": "r²SCAN", "starting_structure": "a guess, made by putting other elements into another crystal's structure, and relaxing or resizing it with learned potentials"}, "values": {"refractive_index_at_long_wavelengths": 2.45, "electronic_permittivity": 6.03, "refractive_index_at_589_nm": 2.61, "refractive_index_at_589_nm_by_polarisation": {"along a": 2.46, "along b": 2.67, "along c": 2.68}, "birefringence_at_long_wavelengths": 0.171, "birefringence_at_589_nm": 0.217, "abbe_number": null, "onset_of_direct_absorption_at_1_per_μm_eV": 3.09, "onset_above_band_gap_eV": 0.43, "onset_of_direct_absorption_at_10_per_μm_eV": 3.41, "direct_absorption_at_589_nm_per_μm": 0, "efficiency_of_an_ideal_solar_cell_0.5_μm_thick_by_direct_absorption_percent": 3.3}, "ground_state": {"method": "r²SCAN", "program": "dft", "energy_above_hull_meV_per_atom": 13, "magnetic_order": "none"}, "notes_on_the_results": {"notes": ["Every transition is moved up by 0.47 eV, which makes the least direct gap 2.66 eV, as in HSE06. That is also its band gap.", "The transition across r²SCAN's least direct gap, at Γ, is forbidden or nearly so: its Kane energy 2|p|²/m is under 0.01 eV. The first transition at that point whose mean Kane energy is 1 eV or more lies 0.68 eV higher.", "Direct absorption that is under 1 per μm, but can still matter in a thick piece, begins at the least direct gap of 2.66 eV.", "The polarisations' onsets lie close together: their spread, from where one reaches 1 per μm to where all do, is 0.05 eV.", "Up to 10 eV, the mean ε₂, smoothed by 0.1 eV, has peaks of 3.5 at 3.5 eV, 8.8 at 5.0 eV and 8.8 at 6.4 eV.", "The mean index rises by 0.1351 from 656 to 486 nm, for an Abbe number of 11.9, which doesn't count, since the crystal absorbs at or near those wavelengths.", "Sunlight (AM1.5G) offers 4.4 mA/cm² above the band gap of 2.66 eV, of which a film 500 nm thick on a mirror, with no reflection at its front, absorbs 1.5. With only the radiative loss of a perfect absorber with that gap, a film's efficiency would be 3.3%.", "Spin–orbit coupling, which is left out, narrows the band gap by 0.06 eV, and may move the onsets by as much.", "The remaining notes are on the crystal's structure and ground state.", "An estimate puts this formula's other structure higher. It rests on a stored DFT result in the DFT code's r²SCAN+rVV10, shifted by a fit to the scale of the DFT code's r²SCAN. Only the shift depends on a structure that a learned potential relaxed."]}, "run_times": {"this_property": ["HSE06 single point with band energies (20 atoms, 24 k-points, bands at 2 k-points): 46 s on 16 vCPUs (AMD EPYC).", "r²SCAN single point with independent-particle optics, 2 runs (20 atoms, 40 k-points): 36 s (1 k-point for the optics, 74 empty bands) and 17 min (123 empty bands, k·p interpolation between the k-points) on 4 vCPUs (AMD EPYC).", "Together these used 82 vCPU-minutes."]}}